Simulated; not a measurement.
{"formula": "PtP2S6", "space_group": "R3", "property": "relaxed structure and formation energy", "method": {"name": "r²SCAN+rVV10", "program": "dft", "known_error": "On layered crystals in our tests, it missed measured formation enthalpies by 0.08 eV per atom and volumes by 1.9% on average. Its competing phases and elements may have used any of our builds. Put on one zero, their energies agreed within 0.13 meV per atom in nine of ten, but about one magnetic run in fifty ended in another state."}, "notes": ["A learned potential took the relaxation's first steps, and DFT finished it. No distortion of lower symmetry was looked for, except any that an order of spins or orbitals brings, so the crystal may be unstable against one.", "The values with spin–orbit coupling rest on a further run, with no atom moved. All the others leave it out.", "The hull is built from a list of measured and predicted phases of these elements, in the same method. Most of those were relaxed by a learned potential and then loosely by DFT, which in a few left the potential's cell as it was.", "In our tests the cohesive energies of 22 transition metals missed by 0.4 eV per atom on average, and a compound carries its elements' errors in proportion.", "A label such as P1 counts that element's sites, in the structure's order.", "The formation energy is relative to fcc Pt, black P (measured enthalpies usually start from red P or else from white P, which lies higher) and orthorhombic S₈.", "The gap in r²SCAN+rVV10 is typically 20 to 30% too narrow, by our tests."], "values": {"formation_energy_eV_per_atom": -0.296, "energy_above_hull_meV_per_atom": 8, "cohesive_energy_eV_per_atom": 3.82, "band_gap_eV": 1.44, "gap_is_direct": false, "least_direct_gap_eV": 1.54, "density_g_per_cm3": 4.01, "volume_Å3_per_atom": 20.69, "magnetic_order": "none", "formation_energy_with_spin_orbit_eV_per_atom": -0.297, "band_gap_with_spin_orbit_eV": 1.42, "least_direct_gap_with_spin_orbit_eV": 1.51, "dimensions_of_bonding": 2, "is_polar": true, "nearest_neighbours_Å": {"P–S": 2.03, "Pt–S": 2.42}, "neighbours": {"Pt": "6 S at 2.42 Å [PtS₆ octahedron, angles 83 to 98°]", "P1": "3 S at 2.04 Å and 1 P at 2.16 Å", "P2": "3 S at 2.03 Å and 1 P at 2.16 Å", "S1": "1 P at 2.03 Å and 1 Pt at 2.42 Å (P–S–Pt 104°)", "S2": "1 P at 2.04 Å and 1 Pt at 2.42 Å (P–S–Pt 104°)"}, "lowest_mixture_of_other_formulas": [{"formula": "P4S10", "space_group": "P-1", "share_of_atoms": 0.667, "formation_energy_eV_per_atom": -0.209, "structure_is_from": "the Materials Project"}, {"formula": "PtS2", "space_group": "P-3m1", "share_of_atoms": 0.286, "formation_energy_eV_per_atom": -0.444, "structure_is_from": "the Materials Project"}, {"formula": "PtP2", "space_group": "Pa-3", "share_of_atoms": 0.048, "formation_energy_eV_per_atom": -0.797, "structure_is_from": "the Materials Project"}], "energy_above_that_mixture_meV_per_atom": 8}, "structure": {"cell": {"a": 5.783, "c": 19.285}, "sites": [["Pt", "3a", 0, 0, 0], ["P", "3a", 0, 0, 0.2767], ["P", "3a", 0, 0, 0.3889], ["S", "9b", 0, 0.3185, 0.0812], ["S", "9b", -0.0016, 0.6808, 0.9187]], "relaxed_in": "r²SCAN+rVV10", "before_relaxation": {"source": "a guess, made by putting other elements into another crystal's structure, and relaxing or resizing it with learned potentials", "space_group": "R3", "cell": {"a": 5.822, "c": 20.276}, "sites": [["Pt", "3a", 0, 0, 0], ["P", "3a", 0, 0, 0.2797], ["P", "3a", 0, 0, 0.3863], ["S", "9b", 0.0064, 0.3192, 0.0782], ["S", "9b", 0.0064, 0.6877, 0.9214]]}}, "notes_on_the_results": {"notes": ["Through its 6 S, Pt shares corners with 6 P. Through its 3 S, each P shares corners with 3 Pt.", "The strongest bonds, judged by their lengths, form layers, and the shortest contact between those is S–S at 3.78 Å.", "An estimate puts this formula's other structure higher. It rests on a stored DFT result in the DFT code's r²SCAN, shifted by a fit to the scale of the DFT code's r²SCAN+rVV10. Only the shift depends on a structure that a learned potential relaxed. The nearest is in space group C2, and is estimated to lie about 5 meV per atom higher.", "The relaxed crystal is itself among the listed phases, one built by analogy with a form of SnP₂S₆.", "No moments survive from a start with parallel spins.", "The band gap is indirect, from a point near k = (0.67, −0.36, 0.3) to a point near k = (0.37, −0.21, 0.56). The least direct gap lies at a point near k = (0.39, −0.22, 1.19). Here k is in the reciprocal axes of the conventional cell."]}, "run_times": {"relaxation_and_ground_state": ["The learned potential PET-MAD, first guess at the structure, which DFT may not use (9 atoms): 15 s on 4 vCPUs (AMD EPYC).", "r²SCAN+rVV10 single point, 2 runs (9 atoms): 5 s (36 k-points) and 13 s (4×4×4 k-mesh, spin-polarised) on 4 vCPUs (AMD EPYC).", "r²SCAN+rVV10 relaxation (9 atoms, 4×4×4 k-mesh, 7 steps): 17 s on 4 vCPUs (AMD EPYC).", "r²SCAN+rVV10 relaxation (9 atoms, 245 k-points, 2 steps): 6 s on 16 vCPUs (AMD EPYC).", "r²SCAN+rVV10 single point with band energies, 4 runs (9 atoms, 4×4×4 k-mesh): from 10 s (bands at 30 k-points) to 17 s (bands at 70 k-points) on 4 vCPUs (AMD EPYC), summing to 50 s.", "r²SCAN+rVV10+SOC single point with band energies (9 atoms, 36 k-points, bands at 12 k-points): 6 s on 16 vCPUs (AMD EPYC).", "Together these used 9.9 vCPU-minutes."]}}